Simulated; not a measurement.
{"material": "CoSi₂ on CdTe(001)", "family": "semiconductors under one contact", "design": {"semiconductor": "CdTe", "face": "(001)", "contact": "CoSi2"}, "name": "CoSi₂ on CdTe(001)", "semiconductor": "CdTe", "semiconductor_face": "(001)", "contact": "CoSi2", "contact_structure": "fluorite type", "contact_space_group": "Fm-3m", "spin": "none, so any magnetic order is left out", "terminating_element": null, "segregated_element": null, "method": "Periodic cells of alternating semiconductor and contact, each with two interfaces and its own orientation of the contact, which takes the strain. The learned potential PET-MAD chose each cell's endings and arrangement. Our DFT code then relaxed all but the semiconductor's middle in r²SCAN (PAW, 480 eV). A barrier joins r²SCAN's Fermi level to the bulk's HSE06 band edges through the electrostatic potential in that middle, with spin–orbit coupling in the valence edge. It and the interface energy are means of the cell's two interfaces. The interface energy is against the bulk semiconductor and the strained contact, whose strain energy is the learned potential's, at the chemical potentials given, which are in the middle of any range that is left free, and against the pure element for any added atoms. That with no reservoir has each cell at the potentials that favour it least, of those that the two crystals allow. A relaxation has settled once its forces are under 0.12 eV/Å and the next step promises under 0.03 eV, or once they are under 0.35 eV/Å and two steps have gained under 0.03 eV.", "check_against_measurements": {"summary": "The calculated electron barriers were compared with 84 published values, for cleanly laid metals and a few silicides on 16 semiconductors, and their difference between two semiconductors under one contact was 0.42 eV off (root mean square), or 0.38 eV without two partly finished cases. Diamond, SiC, GaN and ZnO were then set aside, as their barriers had been 0.6 to 1.2 eV off in separate checks of changing the contact, and on the other eleven it was 0.30 eV off, against 0.58 eV for predicting none, with barriers that were 0.16 eV too low on average, and nearly 0.4 eV on ZnS, ZnTe and CdTe. The difference between two contacts on one III–V crystal was worse than predicting none, and so was that between two nitrides or other such compounds on Si or Ge. On Ge, counting a later comparison, six of the seven contacts that were calculated under 0.35 eV measure 0.49 to 0.60. The ordered alloys, InAs, GaSb, AlSb, AlP, BP, BAs, BeTe, CdSe, the polar faces of CdS, compound contacts on any of these but Si and Ge, hole barriers, interface energies and the effect of changing the face are unchecked.", "properties": {"electron barrier": {"bar": "missed, with an error in a change of 0.42 eV, against a bar of 0.40 and 1.50 for predicting no change, once two partly finished cases are counted", "least_change_taken_as_resolved": "0.45 eV"}}, "failed": {"a barrier's change between two contacts on one III–V crystal": "an error in a change of 0.22 eV, against a bar of 0.40 and 0.17 for predicting no change", "a barrier's change between two nitrides or other such compounds on Si or Ge": "an error in a change of 0.36 eV, against a bar of 0.40 and 0.26 for predicting no change"}}, "notes": ["every interface is clean and at 0 K; the search lets the outer 3 to 4 Å of each crystal mix, which for a reactive metal can take up most or all of the contact, as that may be only 11 Å thick", "the search is short and can miss the lowest arrangement, and the barriers have no image lowering or band bending", "the k-mesh is shifted to leave out the zone's centre, so states at a band's very edge aren't sampled; a negative barrier means that the Fermi level lies in the band, and its size is rough", "VASP supplied the band edges' small steps from the k-mesh to the true extrema, and the spin–orbit shift"], "caution": "Some of these results are doubtful; see the notes after them.", "electron_barrier_eV": 0.68, "hole_barrier_eV": 0.56, "hse06_band_gap_eV": 1.24, "interface_energy_J_per_m2": 1.38, "interface_energy_with_no_reservoir_J_per_m2": 1.76, "values_are": "means over the cells", "cells_without_a_result": 0, "barrier_standard_error_eV": 0.18, "barrier_standard_error_is": "from these cells' scatter", "chemical_potentials_against_the_elements_eV": {"Cd": -0.57, "Te": -0.57, "Co": -0.62, "Si": -0.31}, "cells": [{"contact_face": "(111)", "contact_strains_percent": [0.8, -3.0], "area_angstrom2": 107.6, "formula": "Cd34Co45Si89Te40", "electron_barrier_eV": 0.8, "hole_barrier_eV": 0.45, "interface_energy_J_per_m2": 1.36, "rough_electron_barriers_at_the_semiconductors_upper_and_lower_faces_from_the_field_in_its_middle_eV": [0.6, 1.0], "depth_of_the_deepest_atom_whose_bonding_differs_from_the_bulks_angstrom": 3.4, "k_mesh": [4, 2, 1], "largest_force_eV_per_angstrom": 0.079, "relaxation_settled": true, "thickest_mixed_layer_angstrom": 0.0, "contact_atoms": 134, "contact_atoms_over_3.6_angstrom_from_the_semiconductors": 97, "structure_from_the_learned_potential": {"lattice_angstrom": [[4.639, 4.639, 0.0], [-13.917, 9.278, 0.0], [3.887, -4.914, 39.52]], "species": ["Si", "Si", "Si", "Si", "Si", "Si", "Si", "Si", "Si", "Si", "Si", "Si", "Si", "Si", "Si", "Si", "Si", "Si", "Co", "Co", "Co", "Co", "Co", "Co", "Co", "Co", "Co", "Si", "Si", "Si", "Si", "Si", "Si", "Si", "Si", "Te", "Te", "Te", "Te", "Te", "Cd", "Cd", "Cd", "Cd", "Te", "Te", "Te", "Te", "Te", "Cd", "Cd", "Cd", "Cd", "Cd", "Te", "Te", "Te", "Te", "Te", "Cd", "Cd", "Cd", "Cd", "Cd", "Te", "Te", "Te", "Te", "Te", "Cd", "Cd", "Cd", "Cd", "Cd", "Te", "Te", "Te", "Te", "Te", "Cd", "Cd", "Cd", "Cd", "Cd", "Te", "Te", "Te", "Te", "Te", "Cd", "Cd", "Cd", "Cd", "Cd", "Te", "Te", "Te", "Te", "Te", "Cd", "Cd", "Cd", "Cd", "Cd", "Te", "Te", "Te", "Te", "Te", "Si", "Si", "Si", "Si", "Si", "Si", "Si", "Si", "Si", "Co", "Co", "Co", "Co", "Co", "Co", "Co", "Co", "Co", "Si", "Si", "Si", "Si", "Si", "Si", "Si", "Si", "Si", "Si", "Si", "Si", "Si", "Si", "Si", "Si", "Si", "Si", "Co", "Co", "Co", "Co", "Co", "Co", "Co", "Co", "Co", "Si", "Si", "Si", "Si", "Si", "Si", "Si", "Si", "Si", "Si", "Si", "Si", "Si", "Si", "Si", "Si", "Si", "Si", "Co", "Co", "Co", "Co", "Co", "Co", "Co", "Co", "Co", "Si", "Si", "Si", "Si", "Si", "Si", "Si", "Si", "Si", "Si", "Si", "Si", "Si", "Si", "Si", "Si", "Si", "Si", "Co", "Co", "Co", "Co", "Co", "Co", "Co", "Co", "Co"], "cartesian_positions_angstrom": [[2.46, 4.285, -15.83], [-2.678, 9.401, -15.817], [-9.893, 7.355, -15.776], [-8.875, 10.974, -15.763], [-6.274, 8.368, -15.78], [-12.492, 9.961, -15.739], [-3.7, 5.777, -15.79], [-0.104, 6.848, -15.796], [-1.173, 3.253, -15.775], [-1.596, 5.36, -14.367], [1.956, 6.364, -14.349], [-5.241, 4.268, -14.346], [-6.807, 10.432, -14.282], [-7.797, 6.848, -14.295], [-10.425, 9.42, -14.261], [-9.344, 13.067, -14.264], [-4.178, 7.808, -14.302], [0.868, 2.77, -14.271], [2.458, 4.277, -13.577], [-2.703, 9.373, -13.532], [-6.255, 8.325, -13.435], [-3.668, 5.75, -13.467], [-0.087, 6.87, -13.471], [-9.879, 7.334, -13.418], [-8.877, 10.976, -13.387], [-1.207, 3.289, -13.435], [-12.513, 9.991, -13.351], [-4.763, 9.885, -12.941], [-10.948, 11.526, -12.887], [-0.717, 1.216, -12.862], [-8.362, 8.873, -12.815], [0.345, 4.801, -12.851], [-5.74, 6.228, -12.849], [-7.314, 12.47, -12.793], [-2.164, 7.291, -12.847], [-3.269, 3.716, -12.035], [2.343, 4.379, -11.012], [-7.072, 4.812, -10.972], [-11.956, 9.598, -10.872], [-6.48, 8.709, -10.894], [-8.96, 10.843, -10.786], [-9.642, 7.0, -10.785], [-4.528, 4.536, -9.161], [-0.138, 0.196, -8.818], [-9.29, 11.481, -8.096], [-4.505, 7.108, -8.251], [0.017, 6.612, -8.278], [-9.245, 7.512, -8.141], [-0.131, 2.801, -8.172], [-6.823, 11.554, -6.565], [-2.22, 6.948, -6.579], [-6.833, 6.922, -6.647], [2.079, 2.31, -6.519], [-2.433, 2.338, -6.55], [-11.598, 9.278, -4.92], [-2.32, 9.278, -4.92], [-6.959, 9.278, -4.92], [2.32, 4.639, -4.92], [-2.32, 4.639, -4.92], [-4.639, 9.278, -3.28], [0.0, 4.639, -3.28], [-4.639, 4.639, -3.28], [-9.278, 9.278, -3.28], [0.0, 0.0, -3.28], [-9.278, 6.959, -1.64], [0.0, 6.959, -1.64], [-4.639, 6.959, -1.64], [-9.278, 11.598, -1.64], [0.0, 2.32, -1.64], [-2.32, 6.959, 0.0], [2.32, 2.32, 0.0], [-2.32, 2.32, 0.0], [-6.959, 6.959, 0.0], [-6.959, 11.598, 0.0], [-2.32, 9.278, 1.64], [2.32, 4.639, 1.64], [-2.32, 4.639, 1.64], [-6.959, 9.278, 1.64], [-11.598, 9.278, 1.64], [0.0, 4.639, 3.28], [-9.278, 9.278, 3.28], [0.0, 0.0, 3.28], [-4.639, 4.639, 3.28], [-4.639, 9.278, 3.28], [0.0, 6.959, 4.92], [-9.278, 11.598, 4.92], [0.0, 2.32, 4.92], [-4.639, 6.959, 4.92], [-9.278, 6.959, 4.92], [2.373, 2.197, 6.584], [-6.934, 7.051, 6.512], [-6.941, 11.709, 6.578], [-2.289, 2.44, 6.57], [-2.306, 6.864, 6.545], [-7.42, 9.326, 8.027], [-2.754, 4.671, 8.244], [-12.086, 9.306, 8.265], [-6.872, 4.646, 8.205], [2.476, 4.578, 8.218], [-4.882, 9.446, 8.969], [-0.157, 4.602, 9.012], [-11.291, 9.507, 10.89], [3.358, 4.155, 10.887], [-6.251, 4.492, 10.954], [-8.409, 10.974, 11.023], [-9.251, 7.031, 11.035], [0.387, 6.746, 11.07], [-0.109, 2.51, 11.044], [-5.067, 7.489, 11.068], [1.838, 2.544, 12.939], [-8.497, 12.889, 12.942], [-3.265, 7.653, 12.982], [-5.878, 10.321, 12.978], [-0.806, 5.211, 13.011], [-6.924, 6.657, 13.022], [-1.791, 1.537, 13.038], [-9.514, 9.296, 13.052], [-4.318, 4.181, 13.095], [-5.414, 8.227, 13.527], [-0.273, 3.104, 13.54], [3.329, 4.099, 13.522], [-6.44, 4.603, 13.566], [-11.597, 9.751, 13.547], [-7.963, 10.792, 13.572], [0.804, 6.694, 13.619], [-8.969, 7.217, 13.597], [-2.814, 5.642, 13.765], [-3.876, 9.726, 14.417], [1.258, 4.585, 14.416], [0.251, 1.004, 14.414], [-11.094, 7.682, 14.422], [-7.459, 8.722, 14.439], [-10.056, 11.317, 14.425], [-2.319, 3.561, 14.492], [-1.268, 7.189, 14.497], [-4.904, 6.168, 14.489], [-0.243, 3.077, 15.906], [-5.392, 8.237, 15.912], [-8.991, 7.193, 15.914], [0.8, 6.684, 15.948], [-7.97, 10.796, 15.912], [3.352, 4.104, 15.903], [-6.423, 4.626, 15.946], [-11.584, 9.764, 15.911], [-2.814, 5.652, 16.031], [-2.311, 3.548, 16.762], [1.271, 4.588, 16.696], [-4.924, 6.166, 16.751], [-1.277, 7.195, 16.762], [-7.47, 8.712, 16.706], [-3.874, 9.742, 16.701], [-10.062, 11.295, 16.685], [-11.085, 7.677, 16.691], [0.239, 0.987, 16.676], [1.771, 2.503, 17.506], [-8.533, 12.82, 17.496], [-0.798, 5.091, 17.555], [-1.838, 1.459, 17.535], [-3.376, 7.671, 17.563], [-4.396, 4.079, 17.563], [-5.954, 10.238, 17.531], [-7.006, 6.629, 17.558], [-9.562, 9.207, 17.505], [-2.332, 3.556, 19.062], [1.273, 4.586, 19.019], [-4.911, 6.146, 19.061], [-1.295, 7.172, 19.066], [-7.476, 8.709, 19.022], [-3.872, 9.744, 19.031], [-10.064, 11.282, 18.999], [-11.089, 7.671, 19.006], [0.243, 0.978, 18.998], [-4.42, 4.062, 19.861], [-0.806, 5.079, 19.849], [-7.002, 6.628, 19.856], [-3.386, 7.665, 19.856], [-9.567, 9.193, 19.798], [-5.957, 10.226, 19.825], [1.762, 2.497, 19.794], [-8.543, 12.808, 19.782], [-1.84, 1.459, 19.821], [-0.315, 2.983, 20.623], [3.293, 4.012, 20.597], [-2.889, 5.576, 20.658], [0.721, 6.605, 20.639], [-5.472, 8.148, 20.658], [-6.505, 4.545, 20.668], [-8.048, 10.726, 20.594], [-9.088, 7.114, 20.64], [-11.653, 9.69, 20.58], [-4.432, 4.037, 22.159], [-0.813, 5.057, 22.147], [-7.007, 6.625, 22.158], [-3.387, 7.645, 22.155], [-9.57, 9.197, 22.096], [-5.974, 10.224, 22.128], [1.77, 2.491, 22.091], [-8.535, 12.814, 22.076], [-1.842, 1.45, 22.118], [-6.523, 4.538, 22.988], [-2.902, 5.552, 22.974], [-9.113, 7.114, 22.957], [-5.463, 8.145, 22.972], [-11.651, 9.69, 22.876], [-8.066, 10.737, 22.89], [-0.313, 2.954, 22.931], [3.297, 4.002, 22.895], [0.714, 6.587, 22.946]]}, "structure_relaxed_in_r2scan": {"lattice_angstrom": [[4.639, 4.639, 0.0], [-13.917, 9.278, 0.0], [3.827, -4.97, 39.568]], "species": ["Si", "Si", "Si", "Si", "Si", "Si", "Si", "Si", "Si", "Si", "Si", "Si", "Si", "Si", "Si", "Si", "Si", "Si", "Co", "Co", "Co", "Co", "Co", "Co", "Co", "Co", "Co", "Si", "Si", "Si", "Si", "Si", "Si", "Si", "Si", "Te", "Te", "Te", "Te", "Te", "Cd", "Cd", "Cd", "Cd", "Te", "Te", "Te", "Te", "Te", "Cd", "Cd", "Cd", "Cd", "Cd", "Te", "Te", "Te", "Te", "Te", "Cd", "Cd", "Cd", "Cd", "Cd", "Te", "Te", "Te", "Te", "Te", "Cd", "Cd", "Cd", "Cd", "Cd", "Te", "Te", "Te", "Te", "Te", "Cd", "Cd", "Cd", "Cd", "Cd", "Te", "Te", "Te", "Te", "Te", "Cd", "Cd", "Cd", "Cd", "Cd", "Te", "Te", "Te", "Te", "Te", "Cd", "Cd", "Cd", "Cd", "Cd", "Te", "Te", "Te", "Te", "Te", "Si", "Si", "Si", "Si", "Si", "Si", "Si", "Si", "Si", "Co", "Co", "Co", "Co", "Co", "Co", "Co", "Co", "Co", "Si", "Si", "Si", "Si", "Si", "Si", "Si", "Si", "Si", "Si", "Si", "Si", "Si", "Si", "Si", "Si", "Si", "Si", "Co", "Co", "Co", "Co", "Co", "Co", "Co", "Co", "Co", "Si", "Si", "Si", "Si", "Si", "Si", "Si", "Si", "Si", "Si", "Si", "Si", "Si", "Si", "Si", "Si", "Si", "Si", "Co", "Co", "Co", "Co", "Co", "Co", "Co", "Co", "Co", "Si", "Si", "Si", "Si", "Si", "Si", "Si", "Si", "Si", "Si", "Si", "Si", "Si", "Si", "Si", "Si", "Si", "Si", "Co", "Co", "Co", "Co", "Co", "Co", "Co", "Co", "Co"], "cartesian_positions_angstrom": [[2.483, 4.289, -15.855], [-2.665, 9.424, -15.849], [-9.872, 7.373, -15.774], [-8.855, 11.0, -15.764], [-6.248, 8.388, -15.766], [-12.471, 9.983, -15.739], [-3.679, 5.794, -15.827], [-0.073, 6.879, -15.857], [-1.15, 3.274, -15.822], [-1.547, 5.408, -14.424], [1.972, 6.35, -14.415], [-5.246, 4.28, -14.416], [-6.788, 10.432, -14.305], [-7.786, 6.853, -14.326], [-10.424, 9.444, -14.287], [-9.348, 13.085, -14.302], [-4.159, 7.773, -14.314], [0.841, 2.787, -14.298], [2.447, 4.275, -13.608], [-2.689, 9.378, -13.582], [-6.219, 8.319, -13.416], [-3.606, 5.656, -13.48], [-0.026, 6.928, -13.52], [-9.88, 7.351, -13.458], [-8.865, 10.985, -13.443], [-1.29, 3.344, -13.469], [-12.52, 10.02, -13.362], [-4.737, 9.91, -12.94], [-10.927, 11.535, -12.882], [-0.744, 1.244, -12.849], [-8.359, 8.882, -12.834], [0.362, 4.828, -12.859], [-5.7, 6.197, -12.85], [-7.321, 12.489, -12.818], [-2.13, 7.308, -12.83], [-3.265, 3.699, -11.906], [2.334, 4.459, -11.022], [-7.077, 4.713, -10.997], [-11.944, 9.581, -10.867], [-6.596, 8.707, -10.871], [-8.946, 10.866, -10.817], [-9.702, 6.987, -10.803], [-4.528, 4.54, -9.088], [-0.133, 0.164, -8.775], [-9.321, 11.448, -8.097], [-4.514, 7.125, -8.265], [-0.011, 6.61, -8.25], [-9.254, 7.47, -8.144], [-0.152, 2.784, -8.207], [-6.849, 11.558, -6.576], [-2.254, 6.951, -6.558], [-6.836, 6.924, -6.642], [2.033, 2.313, -6.513], [-2.432, 2.336, -6.55], [-11.598, 9.278, -4.92], [-2.32, 9.278, -4.92], [-6.959, 9.278, -4.92], [2.32, 4.639, -4.92], [-2.32, 4.639, -4.92], [-4.639, 9.278, -3.28], [0.0, 4.639, -3.28], [-4.639, 4.639, -3.28], [-9.278, 9.278, -3.28], [0.0, 0.0, -3.28], [-9.278, 6.959, -1.64], [0.0, 6.959, -1.64], [-4.639, 6.959, -1.64], [-9.278, 11.598, -1.64], [0.0, 2.32, -1.64], [-2.32, 6.959, 0.0], [2.32, 2.32, 0.0], [-2.32, 2.32, 0.0], [-6.959, 6.959, 0.0], [-6.959, 11.598, 0.0], [-2.32, 9.278, 1.64], [2.32, 4.639, 1.64], [-2.32, 4.639, 1.64], [-6.959, 9.278, 1.64], [-11.598, 9.278, 1.64], [0.0, 4.639, 3.28], [-9.278, 9.278, 3.28], [0.0, 0.0, 3.28], [-4.639, 4.639, 3.28], [-4.639, 9.278, 3.28], [0.0, 6.959, 4.92], [-9.278, 11.598, 4.92], [0.0, 2.32, 4.92], [-4.639, 6.959, 4.92], [-9.278, 6.959, 4.92], [2.366, 2.234, 6.594], [-6.937, 7.092, 6.5], [-6.945, 11.706, 6.58], [-2.296, 2.492, 6.561], [-2.315, 6.882, 6.549], [-7.399, 9.343, 8.054], [-2.737, 4.704, 8.268], [-12.056, 9.323, 8.259], [-6.84, 4.679, 8.183], [2.497, 4.631, 8.204], [-4.847, 9.49, 8.938], [-0.134, 4.64, 8.991], [-11.22, 9.57, 10.885], [3.344, 4.17, 10.901], [-6.226, 4.53, 10.957], [-8.369, 11.16, 10.968], [-9.1, 7.074, 11.062], [0.486, 6.8, 11.073], [-0.034, 2.522, 11.004], [-4.976, 7.498, 11.027], [1.844, 2.564, 12.926], [-8.483, 12.914, 12.94], [-3.238, 7.646, 12.944], [-5.842, 10.323, 12.956], [-0.8, 5.243, 12.961], [-6.926, 6.637, 13.01], [-1.783, 1.534, 13.034], [-9.514, 9.277, 13.053], [-4.299, 4.185, 13.065], [-5.408, 8.21, 13.495], [-0.28, 3.112, 13.513], [3.336, 4.106, 13.558], [-6.422, 4.59, 13.59], [-11.588, 9.772, 13.56], [-7.953, 10.784, 13.522], [0.809, 6.704, 13.648], [-8.97, 7.211, 13.657], [-2.804, 5.643, 13.75], [-3.864, 9.709, 14.432], [1.251, 4.59, 14.432], [0.256, 1.014, 14.419], [-11.095, 7.688, 14.43], [-7.443, 8.729, 14.435], [-10.045, 11.321, 14.427], [-2.316, 3.574, 14.513], [-1.268, 7.185, 14.519], [-4.896, 6.157, 14.494], [-0.248, 3.066, 15.898], [-5.387, 8.215, 15.893], [-9.002, 7.176, 15.931], [0.789, 6.677, 15.96], [-7.978, 10.79, 15.884], [3.346, 4.092, 15.895], [-6.426, 4.614, 15.937], [-11.587, 9.76, 15.893], [-2.822, 5.642, 16.012], [-2.306, 3.552, 16.781], [1.27, 4.587, 16.714], [-4.916, 6.157, 16.766], [-1.28, 7.192, 16.783], [-7.459, 8.715, 16.701], [-3.874, 9.733, 16.72], [-10.056, 11.288, 16.692], [-11.089, 7.673, 16.702], [0.248, 0.984, 16.685], [1.782, 2.504, 17.508], [-8.534, 12.818, 17.504], [-0.796, 5.094, 17.57], [-1.832, 1.458, 17.538], [-3.375, 7.664, 17.578], [-4.395, 4.075, 17.578], [-5.95, 10.237, 17.536], [-7.002, 6.628, 17.561], [-9.555, 9.205, 17.506], [-2.36, 3.536, 19.074], [1.249, 4.562, 19.021], [-4.936, 6.122, 19.063], [-1.316, 7.149, 19.074], [-7.499, 8.683, 19.011], [-3.896, 9.712, 19.036], [-10.092, 11.252, 18.993], [-11.117, 7.648, 19.004], [0.216, 0.955, 18.993], [-4.442, 4.049, 19.878], [-0.82, 5.059, 19.868], [-7.024, 6.611, 19.867], [-3.396, 7.636, 19.876], [-9.579, 9.17, 19.808], [-5.978, 10.207, 19.829], [1.746, 2.477, 19.805], [-8.562, 12.79, 19.794], [-1.859, 1.444, 19.831], [-0.33, 2.971, 20.648], [3.281, 4.003, 20.605], [-2.901, 5.553, 20.687], [0.707, 6.594, 20.656], [-5.481, 8.134, 20.666], [-6.519, 4.533, 20.691], [-8.057, 10.714, 20.605], [-9.104, 7.096, 20.662], [-11.664, 9.674, 20.6], [-4.478, 4.003, 22.174], [-0.858, 5.017, 22.168], [-7.047, 6.579, 22.173], [-3.426, 7.594, 22.172], [-9.612, 9.152, 22.102], [-6.006, 10.179, 22.125], [1.723, 2.453, 22.095], [-8.576, 12.774, 22.088], [-1.893, 1.42, 22.121], [-6.564, 4.494, 23.006], [-2.944, 5.506, 22.996], [-9.158, 7.067, 22.973], [-5.501, 8.116, 22.974], [-11.689, 9.658, 22.893], [-8.092, 10.683, 22.893], [-0.361, 2.907, 22.958], [3.246, 3.974, 22.892], [0.68, 6.556, 22.962]]}}, {"contact_face": "(111)", "contact_strains_percent": [4.7, 0.8], "area_angstrom2": 64.6, "formula": "Cd21Co25Si50Te24", "electron_barrier_eV": 0.92, "hole_barrier_eV": 0.32, "interface_energy_J_per_m2": 1.17, "k_mesh": [4, 4, 1], "largest_force_eV_per_angstrom": 0.064, "relaxation_settled": true, "thickest_mixed_layer_angstrom": 0.0, "contact_atoms": 75, "contact_atoms_over_3.6_angstrom_from_the_semiconductors": 55, "structure_from_the_learned_potential": {"lattice_angstrom": [[4.639, 4.639, 0.0], [-9.278, 4.639, 0.0], [4.922, -1.591, 39.188]], "species": ["Si", "Si", "Si", "Si", "Si", "Si", "Si", "Si", "Si", "Si", "Co", "Co", "Co", "Co", "Co", "Si", "Si", "Si", "Si", "Si", "Te", "Te", "Te", "Cd", "Cd", "Cd", "Te", "Te", "Te", "Cd", "Cd", "Cd", "Te", "Te", "Te", "Cd", "Cd", "Cd", "Te", "Te", "Te", "Cd", "Cd", "Cd", "Te", "Te", "Te", "Cd", "Cd", "Cd", "Te", "Te", "Te", "Cd", "Cd", "Cd", "Te", "Te", "Te", "Cd", "Cd", "Cd", "Te", "Te", "Te", "Si", "Si", "Si", "Si", "Si", "Co", "Co", "Co", "Co", "Co", "Si", "Si", "Si", "Si", "Si", "Si", "Si", "Si", "Si", "Si", "Co", "Co", "Co", "Co", "Co", "Si", "Si", "Si", "Si", "Si", "Si", "Si", "Si", "Si", "Si", "Co", "Co", "Co", "Co", "Co", "Si", "Si", "Si", "Si", "Si", "Si", "Si", "Si", "Si", "Si", "Co", "Co", "Co", "Co", "Co"], "cartesian_positions_angstrom": [[-2.247, 4.532, -15.901], [-5.037, 7.305, -15.847], [0.529, 1.743, -15.835], [-5.958, 3.595, -15.828], [1.466, 5.46, -15.806], [-2.878, 6.72, -14.326], [-6.625, 5.72, -14.307], [3.591, 4.793, -14.295], [-3.801, 2.953, -14.311], [-0.044, 3.901, -14.3], [-2.24, 4.553, -13.652], [-5.036, 7.262, -13.504], [0.494, 1.745, -13.48], [-5.932, 3.573, -13.466], [1.454, 5.486, -13.424], [-4.381, 5.15, -13.062], [-1.62, 2.441, -12.976], [-0.707, 6.068, -13.015], [-8.161, 4.219, -12.921], [2.112, 3.222, -12.902], [-2.308, 4.378, -11.086], [2.06, 4.935, -10.978], [-6.506, 3.938, -10.947], [0.306, 1.523, -10.882], [-4.959, 6.724, -10.855], [-0.099, 4.868, -9.05], [0.024, 2.252, -8.181], [-4.655, 7.47, -8.235], [-4.666, 2.768, -8.106], [-2.42, 2.288, -6.528], [-2.376, 6.94, -6.6], [2.442, 2.276, -6.591], [-2.32, 4.639, -4.92], [-6.959, 4.639, -4.92], [2.32, 4.639, -4.92], [0.0, 0.0, -3.28], [0.0, 4.639, -3.28], [-4.639, 4.639, -3.28], [0.0, 2.32, -1.64], [0.0, 6.959, -1.64], [-4.639, 6.959, -1.64], [-2.32, 6.959, 0.0], [2.32, 2.32, 0.0], [-2.32, 2.32, 0.0], [-6.959, 4.639, 1.64], [2.32, 4.639, 1.64], [-2.32, 4.639, 1.64], [0.0, 4.639, 3.28], [-4.639, 4.639, 3.28], [0.0, 0.0, 3.28], [0.0, 6.959, 4.92], [-4.639, 6.959, 4.92], [0.0, 2.32, 4.92], [2.341, 2.374, 6.602], [-2.276, 2.188, 6.591], [-2.283, 7.053, 6.531], [-7.418, 4.661, 8.101], [1.785, 4.649, 8.233], [-2.273, 4.609, 8.178], [-4.886, 4.761, 9.073], [2.531, 4.992, 10.853], [-1.532, 4.326, 10.875], [0.697, 1.844, 10.948], [-4.943, 2.573, 10.976], [-4.37, 6.958, 11.076], [-3.224, 2.516, 12.9], [0.414, 3.509, 12.912], [-2.442, 6.247, 12.971], [-6.076, 5.33, 13.011], [4.121, 4.369, 13.05], [-5.492, 3.171, 13.424], [1.058, 1.274, 13.469], [-1.748, 4.131, 13.476], [2.01, 5.02, 13.498], [-4.561, 6.862, 13.64], [-3.903, 4.672, 14.298], [-0.156, 5.673, 14.292], [-2.958, 8.425, 14.311], [-1.085, 1.971, 14.304], [2.556, 2.865, 14.324], [-5.46, 3.157, 15.801], [1.042, 1.302, 15.824], [-1.745, 4.094, 15.829], [1.972, 5.019, 15.841], [-4.533, 6.869, 15.893], [-2.96, 8.43, 16.569], [-3.899, 4.694, 16.565], [-1.106, 1.942, 16.561], [2.576, 2.864, 16.586], [-0.184, 5.653, 16.55], [-3.252, 2.564, 17.297], [0.441, 3.513, 17.304], [-6.045, 5.352, 17.314], [-2.336, 6.273, 17.292], [4.158, 4.426, 17.294], [-2.948, 8.446, 18.875], [-3.881, 4.733, 18.872], [-1.097, 1.954, 18.866], [2.614, 2.877, 18.884], [-0.168, 5.662, 18.862], [4.177, 4.436, 19.584], [-6.028, 5.364, 19.604], [-3.251, 2.581, 19.587], [0.458, 3.509, 19.596], [-2.317, 6.29, 19.586], [-5.397, 3.213, 20.322], [-1.69, 4.143, 20.314], [1.097, 1.361, 20.312], [-4.464, 6.929, 20.314], [2.026, 5.073, 20.3], [4.192, 4.454, 21.874], [-6.007, 5.386, 21.897], [-3.246, 2.607, 21.881], [0.478, 3.529, 21.888], [-2.296, 6.299, 21.882], [2.038, 5.108, 22.596], [1.108, 1.365, 22.617], [-5.391, 3.229, 22.633], [-1.679, 4.149, 22.622], [-4.428, 6.944, 22.618]]}, "structure_relaxed_in_r2scan": {"lattice_angstrom": [[4.639, 4.639, 0.0], [-9.278, 4.639, 0.0], [4.874, -1.616, 39.204]], "species": ["Si", "Si", "Si", "Si", "Si", "Si", "Si", "Si", "Si", "Si", "Co", "Co", "Co", "Co", "Co", "Si", "Si", "Si", "Si", "Si", "Te", "Te", "Te", "Cd", "Cd", "Cd", "Te", "Te", "Te", "Cd", "Cd", "Cd", "Te", "Te", "Te", "Cd", "Cd", "Cd", "Te", "Te", "Te", "Cd", "Cd", "Cd", "Te", "Te", "Te", "Cd", "Cd", "Cd", "Te", "Te", "Te", "Cd", "Cd", "Cd", "Te", "Te", "Te", "Cd", "Cd", "Cd", "Te", "Te", "Te", "Si", "Si", "Si", "Si", "Si", "Co", "Co", "Co", "Co", "Co", "Si", "Si", "Si", "Si", "Si", "Si", "Si", "Si", "Si", "Si", "Co", "Co", "Co", "Co", "Co", "Si", "Si", "Si", "Si", "Si", "Si", "Si", "Si", "Si", "Si", "Co", "Co", "Co", "Co", "Co", "Si", "Si", "Si", "Si", "Si", "Si", "Si", "Si", "Si", "Si", "Co", "Co", "Co", "Co", "Co"], "cartesian_positions_angstrom": [[-2.227, 4.544, -15.887], [-5.02, 7.316, -15.831], [0.543, 1.755, -15.824], [-5.948, 3.606, -15.807], [1.476, 5.461, -15.796], [-2.884, 6.703, -14.354], [-6.623, 5.715, -14.325], [3.592, 4.788, -14.31], [-3.805, 2.949, -14.322], [-0.059, 3.892, -14.333], [-2.242, 4.552, -13.644], [-5.036, 7.264, -13.533], [0.501, 1.744, -13.52], [-5.93, 3.564, -13.468], [1.454, 5.487, -13.441], [-4.385, 5.152, -13.058], [-1.609, 2.431, -12.967], [-0.707, 6.057, -13.008], [-8.172, 4.219, -12.935], [2.108, 3.23, -12.917], [-2.296, 4.399, -11.066], [2.06, 4.92, -10.976], [-6.554, 3.911, -10.948], [0.315, 1.527, -10.897], [-4.906, 6.703, -10.867], [-0.118, 4.875, -9.037], [0.014, 2.256, -8.185], [-4.652, 7.478, -8.241], [-4.658, 2.779, -8.118], [-2.429, 2.291, -6.516], [-2.362, 6.942, -6.602], [2.435, 2.281, -6.594], [-2.32, 4.639, -4.92], [-6.959, 4.639, -4.92], [2.32, 4.639, -4.92], [0.0, 0.0, -3.28], [0.0, 4.639, -3.28], [-4.639, 4.639, -3.28], [0.0, 2.32, -1.64], [0.0, 6.959, -1.64], [-4.639, 6.959, -1.64], [-2.32, 6.959, 0.0], [2.32, 2.32, 0.0], [-2.32, 2.32, 0.0], [-6.959, 4.639, 1.64], [2.32, 4.639, 1.64], [-2.32, 4.639, 1.64], [0.0, 4.639, 3.28], [-4.639, 4.639, 3.28], [0.0, 0.0, 3.28], [0.0, 6.959, 4.92], [-4.639, 6.959, 4.92], [0.0, 2.32, 4.92], [2.337, 2.359, 6.601], [-2.283, 2.199, 6.593], [-2.289, 7.062, 6.517], [-7.416, 4.655, 8.111], [1.798, 4.647, 8.243], [-2.263, 4.619, 8.182], [-4.88, 4.766, 9.054], [2.571, 4.924, 10.867], [-1.517, 4.31, 10.888], [0.753, 1.897, 10.951], [-4.913, 2.572, 10.966], [-4.355, 6.938, 11.056], [-3.218, 2.524, 12.905], [0.43, 3.523, 12.93], [-2.428, 6.24, 12.952], [-6.052, 5.331, 13.01], [4.135, 4.379, 13.051], [-5.481, 3.175, 13.432], [1.084, 1.286, 13.473], [-1.736, 4.133, 13.507], [2.022, 5.033, 13.531], [-4.552, 6.873, 13.632], [-3.882, 4.692, 14.321], [-0.142, 5.681, 14.305], [-2.942, 8.434, 14.316], [-1.067, 1.983, 14.317], [2.582, 2.882, 14.351], [-5.446, 3.152, 15.784], [1.058, 1.305, 15.808], [-1.74, 4.092, 15.813], [1.984, 5.019, 15.827], [-4.527, 6.86, 15.877], [-2.936, 8.436, 16.571], [-3.884, 4.701, 16.588], [-1.085, 1.956, 16.573], [2.607, 2.87, 16.613], [-0.159, 5.653, 16.568], [-3.218, 2.57, 17.3], [0.474, 3.522, 17.3], [-6.015, 5.356, 17.313], [-2.305, 6.278, 17.288], [4.195, 4.44, 17.291], [-2.971, 8.431, 18.868], [-3.9, 4.727, 18.876], [-1.121, 1.941, 18.871], [2.59, 2.866, 18.891], [-0.186, 5.646, 18.869], [4.178, 4.436, 19.592], [-6.042, 5.363, 19.609], [-3.257, 2.579, 19.596], [0.457, 3.504, 19.605], [-2.323, 6.293, 19.592], [-5.39, 3.217, 20.329], [-1.684, 4.144, 20.323], [1.104, 1.364, 20.33], [-4.458, 6.93, 20.317], [2.032, 5.07, 20.311], [4.138, 4.432, 21.887], [-6.064, 5.353, 21.911], [-3.298, 2.582, 21.895], [0.423, 3.504, 21.906], [-2.348, 6.271, 21.898], [2.002, 5.085, 22.593], [1.064, 1.346, 22.626], [-5.426, 3.204, 22.633], [-1.724, 4.137, 22.622], [-4.475, 6.926, 22.601]]}}, {"contact_face": "(100)", "contact_strains_percent": [-2.4, -2.4], "area_angstrom2": 107.6, "formula": "Cd35Co47Si80Te43", "electron_barrier_eV": 0.32, "hole_barrier_eV": 0.92, "interface_energy_J_per_m2": 1.6, "rough_electron_barriers_at_the_semiconductors_upper_and_lower_faces_from_the_field_in_its_middle_eV": [0.4, 0.25], "k_mesh": [4, 4, 1], "largest_force_eV_per_angstrom": 0.079, "relaxation_settled": true, "thickest_mixed_layer_angstrom": 0.0, "contact_atoms": 127, "contact_atoms_over_3.6_angstrom_from_the_semiconductors": 89, "structure_from_the_learned_potential": {"lattice_angstrom": [[4.639, 9.278, 0.0], [-9.278, 4.639, 0.0], [1.463, -5.165, 40.113]], "species": ["Co", "Co", "Co", "Co", "Co", "Co", "Co", "Co", "Si", "Si", "Si", "Si", "Si", "Si", "Si", "Si", "Si", "Si", "Si", "Si", "Si", "Si", "Si", "Si", "Co", "Co", "Co", "Co", "Co", "Co", "Co", "Co", "Te", "Te", "Te", "Te", "Te", "Te", "Te", "Cd", "Cd", "Cd", "Cd", "Cd", "Te", "Te", "Te", "Te", "Te", "Cd", "Cd", "Cd", "Cd", "Cd", "Te", "Te", "Te", "Te", "Te", "Cd", "Cd", "Cd", "Cd", "Cd", "Te", "Te", "Te", "Te", "Te", "Cd", "Cd", "Cd", "Cd", "Cd", "Te", "Te", "Te", "Te", "Te", "Cd", "Cd", "Cd", "Cd", "Cd", "Te", "Te", "Te", "Te", "Te", "Cd", "Cd", "Cd", "Cd", "Cd", "Te", "Te", "Te", "Te", "Te", "Cd", "Cd", "Cd", "Cd", "Cd", "Te", "Te", "Te", "Te", "Te", "Te", "Co", "Co", "Co", "Co", "Co", "Co", "Co", "Si", "Si", "Si", "Si", "Si", "Si", "Si", "Si", "Si", "Si", "Si", "Si", "Si", "Si", "Si", "Si", "Co", "Co", "Co", "Co", "Co", "Co", "Co", "Co", "Si", "Si", "Si", "Si", "Si", "Si", "Si", "Si", "Si", "Si", "Si", "Si", "Si", "Si", "Si", "Si", "Co", "Co", "Co", "Co", "Co", "Co", "Co", "Co", "Si", "Si", "Si", "Si", "Si", "Si", "Si", "Si", "Si", "Si", "Si", "Si", "Si", "Si", "Si", "Si", "Co", "Co", "Co", "Co", "Co", "Co", "Co", "Co", "Si", "Si", "Si", "Si", "Si", "Si", "Si", "Si", "Si", "Si", "Si", "Si", "Si", "Si", "Si", "Si"], "cartesian_positions_angstrom": [[-1.477, 7.444, -16.356], [2.036, 8.669, -16.198], [-5.056, 6.311, -16.186], [-8.516, 5.237, -16.12], [-0.3, 3.927, -16.113], [-2.688, 10.968, -16.131], [-3.828, 2.841, -16.099], [-6.132, 9.747, -16.092], [-3.229, 6.87, -15.007], [0.255, 8.018, -15.004], [-2.052, 9.154, -14.976], [-0.903, 5.749, -14.923], [2.536, 6.896, -14.793], [3.693, 9.259, -14.726], [-4.387, 10.322, -14.753], [1.358, 10.351, -14.752], [-0.924, 11.48, -14.759], [-3.298, 12.716, -14.771], [-6.747, 5.756, -14.73], [-2.088, 3.454, -14.722], [-4.417, 4.602, -14.719], [1.404, 4.571, -14.693], [-5.522, 8.021, -14.663], [0.207, 2.269, -14.576], [-2.571, 5.369, -13.499], [-3.562, 8.484, -13.498], [-0.414, 9.526, -13.501], [-6.194, 3.944, -13.446], [0.686, 6.44, -13.478], [-5.057, 12.092, -13.428], [-1.648, 1.69, -13.332], [-7.271, 7.495, -13.304], [-1.471, 7.457, -12.155], [-3.997, 10.37, -11.899], [-1.213, 11.282, -11.891], [2.808, 8.978, -11.706], [1.748, 4.785, -11.642], [-6.856, 5.55, -11.591], [-2.369, 3.67, -11.604], [0.428, 9.12, -10.04], [-4.619, 4.594, -9.994], [-9.04, 4.75, -9.84], [-0.319, 4.461, -9.759], [-5.4, 9.374, -9.574], [-0.028, 6.916, -8.274], [-4.613, 6.974, -8.297], [0.026, 11.498, -8.289], [-4.664, 11.702, -8.126], [0.015, 2.275, -8.04], [2.248, 6.972, -6.538], [-2.392, 2.311, -6.532], [-2.322, 6.992, -6.565], [-2.266, 11.57, -6.571], [-6.858, 6.951, -6.532], [2.32, 9.278, -4.92], [-2.32, 4.639, -4.92], [-2.32, 9.278, -4.92], [-6.959, 4.639, -4.92], [-6.959, 9.278, -4.92], [-4.639, 9.278, -3.28], [0.0, 0.0, -3.28], [0.0, 4.639, -3.28], [0.0, 9.278, -3.28], [-4.639, 4.639, -3.28], [-4.639, 11.598, -1.64], [0.0, 2.32, -1.64], [0.0, 6.959, -1.64], [0.0, 11.598, -1.64], [-4.639, 6.959, -1.64], [-2.32, 6.959, 0.0], [-2.32, 11.598, 0.0], [-6.959, 6.959, 0.0], [2.32, 6.959, 0.0], [-2.32, 2.32, 0.0], [-2.32, 9.278, 1.64], [-6.959, 4.639, 1.64], [-6.959, 9.278, 1.64], [2.32, 9.278, 1.64], [-2.32, 4.639, 1.64], [0.0, 4.639, 3.28], [0.0, 9.278, 3.28], [-4.639, 4.639, 3.28], [-4.639, 9.278, 3.28], [0.0, 0.0, 3.28], [0.0, 6.959, 4.92], [0.0, 11.598, 4.92], [-4.639, 6.959, 4.92], [-4.639, 11.598, 4.92], [0.0, 2.32, 4.92], [-6.954, 6.905, 6.526], [2.322, 6.962, 6.509], [-2.322, 2.358, 6.53], [-2.309, 6.977, 6.61], [-2.326, 11.578, 6.608], [2.101, 9.29, 8.087], [-6.761, 9.261, 8.072], [-7.059, 4.659, 8.253], [-2.266, 4.614, 8.251], [-2.3, 9.281, 8.34], [0.205, 4.539, 9.711], [4.403, 9.377, 9.754], [-4.664, 4.646, 9.836], [-4.618, 9.164, 10.016], [0.002, 9.42, 10.091], [0.293, 6.859, 11.363], [-5.021, 11.667, 11.37], [-1.863, 1.963, 11.363], [-7.508, 7.317, 11.369], [-3.719, 6.724, 11.626], [-1.017, 11.86, 11.628], [0.873, 10.535, 12.948], [-5.61, 8.026, 12.958], [2.27, 6.952, 12.971], [-3.303, 12.582, 13.021], [-1.434, 5.968, 13.019], [-4.675, 4.637, 13.05], [-0.048, 2.319, 13.028], [1.669, 8.726, 14.242], [-6.403, 9.831, 14.253], [-0.657, 4.091, 14.283], [-8.702, 5.185, 14.282], [-1.852, 1.726, 14.251], [-7.521, 7.551, 14.261], [0.511, 6.365, 14.3], [-5.249, 12.191, 14.298], [-4.111, 2.912, 14.438], [-0.654, 9.862, 14.431], [-6.39, 4.088, 14.451], [-5.247, 6.362, 14.43], [-4.085, 8.703, 14.445], [-2.97, 5.185, 14.46], [-1.816, 7.542, 14.485], [-2.923, 11.015, 14.497], [1.124, 4.62, 15.651], [3.422, 9.299, 15.638], [-0.047, 8.114, 15.692], [-4.701, 10.45, 15.71], [-7.015, 5.845, 15.728], [-2.337, 3.426, 15.736], [-1.195, 11.586, 15.801], [-3.532, 6.971, 15.797], [-1.765, 7.535, 17.135], [-0.595, 4.039, 17.074], [-6.442, 9.86, 17.071], [-5.279, 6.39, 17.134], [-4.074, 2.878, 17.136], [1.704, 8.7, 17.034], [-8.761, 5.231, 17.044], [-2.965, 11.026, 17.134], [-1.766, 1.711, 17.12], [-5.283, 12.202, 17.061], [-6.43, 4.085, 17.105], [-0.61, 9.835, 17.132], [0.538, 6.362, 17.045], [-7.59, 7.557, 17.11], [-4.124, 8.72, 17.128], [-2.923, 5.195, 17.099], [-4.67, 4.638, 18.452], [1.137, 10.39, 18.486], [-0.033, 2.3, 18.498], [-3.553, 12.792, 18.445], [-2.373, 9.278, 18.486], [-1.177, 5.773, 18.452], [2.249, 6.972, 18.429], [-5.86, 8.14, 18.488], [-2.932, 5.216, 19.829], [-1.775, 1.712, 19.857], [-7.571, 7.531, 19.864], [-6.417, 4.056, 19.801], [-0.623, 9.844, 19.852], [0.534, 6.383, 19.834], [-5.28, 12.18, 19.792], [-4.108, 8.702, 19.862], [1.683, 8.669, 19.875], [-6.434, 9.884, 19.824], [-2.958, 11.038, 19.823], [-1.783, 7.521, 19.826], [-0.616, 4.051, 19.847], [-8.733, 5.209, 19.879], [-5.242, 6.38, 19.828], [-4.1, 2.886, 19.816], [-1.209, 11.608, 21.174], [-0.078, 8.096, 21.233], [3.43, 9.22, 21.232], [-4.706, 10.472, 21.188], [-3.506, 6.948, 21.218], [-2.384, 3.475, 21.195], [1.125, 4.667, 21.21], [-6.947, 5.764, 21.216], [-4.113, 2.89, 22.574], [1.678, 8.673, 22.612], [-8.698, 5.129, 22.538], [-2.945, 11.019, 22.528], [-1.806, 7.561, 22.648], [-0.633, 4.082, 22.528], [-6.42, 9.88, 22.595], [-5.226, 6.346, 22.625], [0.534, 6.38, 22.617], [-7.516, 7.547, 22.511], [-4.085, 8.722, 22.54], [-2.95, 5.2, 22.597], [-1.83, 1.708, 22.532], [-5.26, 12.158, 22.651], [-6.396, 4.032, 22.616], [-0.667, 9.858, 22.571]]}, "structure_relaxed_in_r2scan": {"lattice_angstrom": [[4.639, 9.278, 0.0], [-9.278, 4.639, 0.0], [1.426, -5.152, 40.098]], "species": ["Co", "Co", "Co", "Co", "Co", "Co", "Co", "Co", "Si", "Si", "Si", "Si", "Si", "Si", "Si", "Si", "Si", "Si", "Si", "Si", "Si", "Si", "Si", "Si", "Co", "Co", "Co", "Co", "Co", "Co", "Co", "Co", "Te", "Te", "Te", "Te", "Te", "Te", "Te", "Cd", "Cd", "Cd", "Cd", "Cd", "Te", "Te", "Te", "Te", "Te", "Cd", "Cd", "Cd", "Cd", "Cd", "Te", "Te", "Te", "Te", "Te", "Cd", "Cd", "Cd", "Cd", "Cd", "Te", "Te", "Te", "Te", "Te", "Cd", "Cd", "Cd", "Cd", "Cd", "Te", "Te", "Te", "Te", "Te", "Cd", "Cd", "Cd", "Cd", "Cd", "Te", "Te", "Te", "Te", "Te", "Cd", "Cd", "Cd", "Cd", "Cd", "Te", "Te", "Te", "Te", "Te", "Cd", "Cd", "Cd", "Cd", "Cd", "Te", "Te", "Te", "Te", "Te", "Te", "Co", "Co", "Co", "Co", "Co", "Co", "Co", "Si", "Si", "Si", "Si", "Si", "Si", "Si", "Si", "Si", "Si", "Si", "Si", "Si", "Si", "Si", "Si", "Co", "Co", "Co", "Co", "Co", "Co", "Co", "Co", "Si", "Si", "Si", "Si", "Si", "Si", "Si", "Si", "Si", "Si", "Si", "Si", "Si", "Si", "Si", "Si", "Co", "Co", "Co", "Co", "Co", "Co", "Co", "Co", "Si", "Si", "Si", "Si", "Si", "Si", "Si", "Si", "Si", "Si", "Si", "Si", "Si", "Si", "Si", "Si", "Co", "Co", "Co", "Co", "Co", "Co", "Co", "Co", "Si", "Si", "Si", "Si", "Si", "Si", "Si", "Si", "Si", "Si", "Si", "Si", "Si", "Si", "Si", "Si"], "cartesian_positions_angstrom": [[-1.452, 7.438, -16.317], [2.053, 8.662, -16.156], [-5.012, 6.306, -16.144], [-8.494, 5.252, -16.082], [-0.273, 3.905, -16.088], [-2.658, 10.981, -16.115], [-3.792, 2.829, -16.079], [-6.103, 9.776, -16.071], [-3.196, 6.877, -14.965], [0.268, 8.01, -14.977], [-2.031, 9.165, -14.988], [-0.876, 5.741, -14.919], [2.569, 6.897, -14.776], [3.706, 9.263, -14.713], [-4.357, 10.346, -14.745], [1.368, 10.346, -14.75], [-0.897, 11.494, -14.756], [-3.276, 12.718, -14.786], [-6.712, 5.77, -14.72], [-2.061, 3.436, -14.717], [-4.382, 4.581, -14.732], [1.429, 4.578, -14.699], [-5.496, 8.046, -14.69], [0.228, 2.266, -14.547], [-2.54, 5.33, -13.479], [-3.547, 8.534, -13.496], [-0.42, 9.531, -13.492], [-6.183, 3.958, -13.432], [0.719, 6.422, -13.458], [-5.015, 12.123, -13.39], [-1.637, 1.674, -13.292], [-7.252, 7.521, -13.284], [-1.485, 7.409, -12.168], [-3.959, 10.388, -11.86], [-1.202, 11.271, -11.855], [2.635, 8.914, -11.769], [1.799, 4.829, -11.66], [-6.96, 5.54, -11.616], [-2.419, 3.646, -11.592], [0.335, 9.164, -9.973], [-4.695, 4.593, -10.023], [-9.162, 4.715, -9.918], [-0.318, 4.46, -9.83], [-5.382, 9.363, -9.566], [-0.046, 6.894, -8.266], [-4.632, 6.953, -8.301], [0.009, 11.536, -8.24], [-4.688, 11.715, -8.126], [-0.006, 2.258, -8.098], [2.227, 6.972, -6.543], [-2.375, 2.316, -6.537], [-2.334, 6.985, -6.571], [-2.296, 11.579, -6.565], [-6.896, 6.947, -6.557], [2.32, 9.278, -4.92], [-2.32, 4.639, -4.92], [-2.32, 9.278, -4.92], [-6.959, 4.639, -4.92], [-6.959, 9.278, -4.92], [-4.639, 9.278, -3.28], [0.0, 0.0, -3.28], [0.0, 4.639, -3.28], [0.0, 9.278, -3.28], [-4.639, 4.639, -3.28], [-4.639, 11.598, -1.64], [0.0, 2.32, -1.64], [0.0, 6.959, -1.64], [0.0, 11.598, -1.64], [-4.639, 6.959, -1.64], [-2.32, 6.959, 0.0], [-2.32, 11.598, 0.0], [-6.959, 6.959, 0.0], [2.32, 6.959, 0.0], [-2.32, 2.32, 0.0], [-2.32, 9.278, 1.64], [-6.959, 4.639, 1.64], [-6.959, 9.278, 1.64], [2.32, 9.278, 1.64], [-2.32, 4.639, 1.64], [0.0, 4.639, 3.28], [0.0, 9.278, 3.28], [-4.639, 4.639, 3.28], [-4.639, 9.278, 3.28], [0.0, 0.0, 3.28], [0.0, 6.959, 4.92], [0.0, 11.598, 4.92], [-4.639, 6.959, 4.92], [-4.639, 11.598, 4.92], [0.0, 2.32, 4.92], [-6.958, 6.912, 6.537], [2.32, 6.966, 6.512], [-2.321, 2.357, 6.54], [-2.311, 6.98, 6.626], [-2.328, 11.579, 6.624], [2.158, 9.285, 8.096], [-6.793, 9.271, 8.08], [-7.04, 4.667, 8.265], [-2.265, 4.61, 8.264], [-2.291, 9.283, 8.354], [0.199, 4.529, 9.772], [4.43, 9.402, 9.818], [-4.657, 4.643, 9.882], [-4.648, 9.153, 10.015], [0.052, 9.436, 10.091], [0.283, 6.878, 11.374], [-5.012, 11.657, 11.377], [-1.904, 1.997, 11.376], [-7.472, 7.289, 11.37], [-3.697, 6.738, 11.647], [-1.041, 11.85, 11.651], [0.876, 10.528, 12.946], [-5.616, 8.038, 12.951], [2.27, 6.956, 12.954], [-3.308, 12.602, 12.998], [-1.438, 5.956, 12.993], [-4.682, 4.64, 13.018], [-0.045, 2.318, 13.023], [1.671, 8.718, 14.27], [-6.411, 9.842, 14.273], [-0.655, 4.092, 14.307], [-8.716, 5.186, 14.312], [-1.845, 1.729, 14.27], [-7.531, 7.553, 14.276], [0.508, 6.368, 14.294], [-5.25, 12.193, 14.295], [-4.123, 2.915, 14.423], [-0.656, 9.865, 14.423], [-6.393, 4.096, 14.427], [-5.249, 6.367, 14.415], [-4.084, 8.706, 14.432], [-2.98, 5.183, 14.432], [-1.819, 7.54, 14.46], [-2.929, 11.021, 14.472], [1.12, 4.632, 15.632], [3.42, 9.293, 15.629], [-0.058, 8.109, 15.667], [-4.698, 10.457, 15.685], [-7.009, 5.842, 15.704], [-2.355, 3.437, 15.707], [-1.207, 11.598, 15.762], [-3.531, 6.962, 15.759], [-1.777, 7.531, 17.117], [-0.611, 4.048, 17.052], [-6.44, 9.865, 17.054], [-5.277, 6.39, 17.11], [-4.094, 2.889, 17.11], [1.689, 8.7, 17.024], [-8.76, 5.237, 17.04], [-2.965, 11.031, 17.12], [-1.77, 1.718, 17.095], [-5.286, 12.202, 17.056], [-6.438, 4.082, 17.096], [-0.618, 9.843, 17.106], [0.537, 6.366, 17.038], [-7.602, 7.559, 17.084], [-4.124, 8.718, 17.104], [-2.929, 5.201, 17.092], [-4.677, 4.642, 18.445], [1.128, 10.41, 18.458], [-0.042, 2.319, 18.483], [-3.555, 12.79, 18.442], [-2.374, 9.278, 18.463], [-1.181, 5.781, 18.448], [2.248, 6.976, 18.428], [-5.863, 8.135, 18.459], [-2.942, 5.227, 19.822], [-1.789, 1.728, 19.847], [-7.577, 7.538, 19.856], [-6.426, 4.061, 19.799], [-0.628, 9.856, 19.828], [0.53, 6.392, 19.836], [-5.286, 12.183, 19.798], [-4.114, 8.706, 19.836], [1.678, 8.685, 19.855], [-6.436, 9.88, 19.81], [-2.956, 11.035, 19.81], [-1.787, 7.53, 19.819], [-0.627, 4.06, 19.848], [-8.746, 5.22, 19.861], [-5.255, 6.386, 19.824], [-4.105, 2.894, 19.815], [-1.207, 11.608, 21.181], [-0.076, 8.121, 21.226], [3.422, 9.241, 21.22], [-4.705, 10.461, 21.184], [-3.516, 6.966, 21.214], [-2.39, 3.49, 21.203], [1.123, 4.669, 21.205], [-6.968, 5.772, 21.21], [-4.118, 2.908, 22.588], [1.678, 8.684, 22.605], [-8.714, 5.143, 22.54], [-2.952, 11.029, 22.51], [-1.81, 7.582, 22.631], [-0.638, 4.091, 22.53], [-6.428, 9.882, 22.585], [-5.248, 6.367, 22.604], [0.529, 6.391, 22.599], [-7.532, 7.552, 22.516], [-4.095, 8.727, 22.547], [-2.958, 5.222, 22.583], [-1.835, 1.72, 22.538], [-5.269, 12.165, 22.62], [-6.403, 4.045, 22.604], [-0.668, 9.868, 22.584]]}}], "notes_on_the_results": {"notes": ["in cells 1, 2 and 3 the two interfaces together are rich in the semiconductor's anions, as the search could choose among a face's endings and add atoms; a real contact with fewer to draw on could have another barrier", "the search could add or remove atoms at the chemical potentials given, as if from a reservoir, and the interface energy includes what that gained; had the two crystals been their only source, with pure elements left over, the same cells would give 1.76 J/m², or less if those elements reacted in turn", "the calculated gap is 0.2 to 0.4 eV narrower than the measured one"]}, "run_times": ["structure search with the learned potential PET-MAD, 3 runs (120 to 208 atoms): 804 to 1,756 s each on 16 vCPUs (AMD EPYC).", "r²SCAN relaxation in our DFT code, 3 runs (120 to 208 atoms): 381 to 505 s each on 16 vCPUs (AMD EPYC, Intel Xeon).", "r²SCAN single point in our DFT code (208 atoms): 592 s on 60 vCPUs (AMD EPYC).", "r²SCAN single point in our DFT code (120 atoms): 589 s on 16 vCPUs (Intel Xeon).", "r²SCAN single point in our DFT code (205 atoms): 458 s on 60 vCPUs (AMD EPYC)."]}